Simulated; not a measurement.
{"formula": "Ba5Ga6O14", "space_group": "Cmc2_1", "property": "infrared spectrum", "method": {"name": "r²SCAN, from the harmonic vibrations at Γ and the Born charges", "program": "dft", "known_error": "In our tests of r²SCAN on 200 measured infrared and Raman lines of 41 crystals, half of the frequencies were within 1.6% and nine in ten within 7%, soft ones worst, but no intensity was compared with a measurement."}, "notes": ["By symmetry, the optical modes are 34A2, seen in Raman spectra alone; and 40A1 + 33B1 + 40B2, seen in both Raman and infrared spectra.", "Only a few kinds of bond are examined in naming a mode's motion, so it may also stretch others.", "The lines are at their harmonic, transverse frequencies. Stability away from Γ wasn't calculated. Intensities are areas, averaged over directions and for a mole of the formula as it's written. A relative one has the largest as 100, and is null where symmetry forbids the line. Brackets give the direction of the field that is absorbed. Only the main shares of the kinetic energy are given.", "The remaining notes are on the crystal's structure and ground state.", "The gap in r²SCAN is typically 20 to 30% too narrow, by our tests."], "caution": "Some of these results are doubtful; see the notes after them.", "values": {"infrared_active_lines": 113, "strongest_line_cm-1": 587, "its_intensity_km_per_mol": 1745, "total_intensity_km_per_mol": 14339, "highest_polar_longitudinal_frequency_cm-1": 755, "lines": [{"frequency_cm-1": 3, "symmetry": "A2", "relative_intensity": null, "raman_active": true, "kinetic_energy": "Ba 62%, Ga 25%"}, {"frequency_cm-1": 48, "symmetry": "B1 (∥ a)", "relative_intensity": 0, "raman_active": true, "kinetic_energy": "Ba 91%"}, {"frequency_cm-1": 51, "symmetry": "A2", "relative_intensity": null, "raman_active": true, "kinetic_energy": "Ba 86%"}, {"frequency_cm-1": 53, "symmetry": "A1 (∥ c)", "relative_intensity": 0, "raman_active": true, "kinetic_energy": "Ba 79%"}, {"frequency_cm-1": 63, "symmetry": "A1 (∥ c)", "relative_intensity": 0, "raman_active": true, "kinetic_energy": "Ga 47%, Ba 30%, O 23%"}, {"frequency_cm-1": 64, "symmetry": "B2 (∥ b)", "relative_intensity": 2, "raman_active": true, "kinetic_energy": "Ba 43%, Ga 35%, O 21%"}, {"frequency_cm-1": 67, "symmetry": "A2", "relative_intensity": null, "raman_active": true, "kinetic_energy": "Ba 85%"}, {"frequency_cm-1": 67, "symmetry": "B1 (∥ a)", "relative_intensity": 1, "raman_active": true, "kinetic_energy": "Ba 75%, Ga 17%"}, {"frequency_cm-1": 71, "symmetry": "A2", "relative_intensity": null, "raman_active": true, "kinetic_energy": "Ba 75%"}, {"frequency_cm-1": 72, "symmetry": "B1 (∥ a)", "relative_intensity": 0, "raman_active": true, "kinetic_energy": "Ba 91%"}, {"frequency_cm-1": 72, "symmetry": "B2 (∥ b)", "relative_intensity": 0, "raman_active": true, "kinetic_energy": "Ba 83%"}, {"frequency_cm-1": 77, "symmetry": "A1 (∥ c)", "relative_intensity": 0, "raman_active": true, "kinetic_energy": "Ba 80%"}, {"frequency_cm-1": 77, "symmetry": "A2", "relative_intensity": null, "raman_active": true, "kinetic_energy": "Ba 58%, Ga 28%"}, {"frequency_cm-1": 81, "symmetry": "B2 (∥ b)", "relative_intensity": 0, "raman_active": true, "kinetic_energy": "Ba 84%"}, {"frequency_cm-1": 82, "symmetry": "A1 (∥ c)", "relative_intensity": 0, "raman_active": true, "kinetic_energy": "Ba 69%, Ga 18%"}, {"frequency_cm-1": 84, "symmetry": "A1 (∥ c)", "relative_intensity": 0, "raman_active": true, "kinetic_energy": "Ba 66%, Ga 22%"}, {"frequency_cm-1": 88, "symmetry": "B2 (∥ b)", "relative_intensity": 0, "raman_active": true, "kinetic_energy": "Ba 69%, O 16%, Ga 15%"}, {"frequency_cm-1": 90, "symmetry": "A2", "relative_intensity": null, "raman_active": true, "kinetic_energy": "Ba 69%, Ga 24%"}, {"frequency_cm-1": 92, "symmetry": "B1 (∥ a)", "relative_intensity": 0, "raman_active": true, "kinetic_energy": "Ba 81%"}, {"frequency_cm-1": 96, "symmetry": "B2 (∥ b)", "relative_intensity": 2, "raman_active": true, "kinetic_energy": "Ba 65%, Ga 25%"}, {"frequency_cm-1": 96, "symmetry": "B1 (∥ a)", "relative_intensity": 1, "raman_active": true, "kinetic_energy": "Ba 66%, Ga 22%"}, {"frequency_cm-1": 101, "symmetry": "A2", "relative_intensity": null, "raman_active": true, "kinetic_energy": "Ba 81%"}, {"frequency_cm-1": 102, "symmetry": "B1 (∥ a)", "relative_intensity": 1, "raman_active": true, "kinetic_energy": "Ba 74%"}, {"frequency_cm-1": 104, "symmetry": "A1 (∥ c)", "relative_intensity": 0, "raman_active": true, "kinetic_energy": "Ba 84%"}, {"frequency_cm-1": 107, "symmetry": "A1 (∥ c)", "relative_intensity": 0, "raman_active": true, "kinetic_energy": "Ba 44%, Ga 39%, O 16%"}, {"frequency_cm-1": 113, "symmetry": "B2 (∥ b)", "relative_intensity": 4, "raman_active": true, "kinetic_energy": "Ba 56%, Ga 26%, O 17%"}, {"frequency_cm-1": 119, "symmetry": "B1 (∥ a)", "relative_intensity": 2, "raman_active": true, "kinetic_energy": "Ga 45%, Ba 43%"}, {"frequency_cm-1": 119, "symmetry": "A1 (∥ c)", "relative_intensity": 0, "raman_active": true, "kinetic_energy": "Ba 64%, Ga 24%"}, {"frequency_cm-1": 122, "symmetry": "A2", "relative_intensity": null, "raman_active": true, "kinetic_energy": "Ba 59%, Ga 29%"}, {"frequency_cm-1": 124, "symmetry": "B2 (∥ b)", "relative_intensity": 2, "raman_active": true, "kinetic_energy": "Ba 41%, Ga 41%, O 18%"}, {"frequency_cm-1": 128, "symmetry": "B1 (∥ a)", "relative_intensity": 0, "raman_active": true, "kinetic_energy": "Ga 50%, Ba 38%"}, {"frequency_cm-1": 131, "symmetry": "B2 (∥ b)", "relative_intensity": 0, "raman_active": true, "kinetic_energy": "Ba 76%, Ga 17%"}, {"frequency_cm-1": 132, "symmetry": "B2 (∥ b)", "relative_intensity": 0, "raman_active": true, "kinetic_energy": "Ba 64%, Ga 22%"}, {"frequency_cm-1": 133, "symmetry": "A2", "relative_intensity": null, "raman_active": true, "kinetic_energy": "Ga 51%, Ba 39%"}, {"frequency_cm-1": 136, "symmetry": "A2", "relative_intensity": null, "raman_active": true, "kinetic_energy": "O 42%, Ga 41%, Ba 17%"}, {"frequency_cm-1": 138, "symmetry": "A1 (∥ c)", "relative_intensity": 0, "raman_active": true, "kinetic_energy": "Ba 64%, O 19%, Ga 17%"}, {"frequency_cm-1": 146, "symmetry": "B2 (∥ b)", "relative_intensity": 0, "raman_active": true, "kinetic_energy": "Ga 47%, O 28%, Ba 26%"}, {"frequency_cm-1": 147, "symmetry": "B1 (∥ a)", "relative_intensity": 1, "raman_active": true, "kinetic_energy": "Ga 48%, O 31%, Ba 21%"}, {"frequency_cm-1": 148, "symmetry": "A1 (∥ c)", "relative_intensity": 19, "raman_active": true, "kinetic_energy": "Ba 36%, Ga 33%, O 31%"}, {"frequency_cm-1": 154, "symmetry": "B1 (∥ a)", "relative_intensity": 0, "raman_active": true, "kinetic_energy": "Ga 66%, O 25%"}, {"frequency_cm-1": 156, "symmetry": "A2", "relative_intensity": null, "raman_active": true, "kinetic_energy": "Ga 68%, O 25%"}, {"frequency_cm-1": 157, "symmetry": "B2 (∥ b)", "relative_intensity": 0, "raman_active": true, "kinetic_energy": "Ga 45%, O 33%, Ba 22%"}, {"frequency_cm-1": 161, "symmetry": "A1 (∥ c)", "relative_intensity": 4, "raman_active": true, "kinetic_energy": "Ga 47%, O 38%, Ba 16%"}, {"frequency_cm-1": 172, "symmetry": "B2 (∥ b)", "relative_intensity": 0, "raman_active": true, "kinetic_energy": "Ga 63%, O 32%"}, {"frequency_cm-1": 172, "symmetry": "B1 (∥ a)", "relative_intensity": 0, "raman_active": true, "kinetic_energy": "O 46%, Ga 45%"}, {"frequency_cm-1": 175, "symmetry": "A2", "relative_intensity": null, "raman_active": true, "kinetic_energy": "Ga 51%, O 46%"}, {"frequency_cm-1": 176, "symmetry": "A1 (∥ c)", "relative_intensity": 0, "raman_active": true, "kinetic_energy": "Ga 64%, O 23%"}, {"frequency_cm-1": 182, "symmetry": "B2 (∥ b)", "relative_intensity": 3, "raman_active": true, "kinetic_energy": "Ga 49%, O 36%"}, {"frequency_cm-1": 183, "symmetry": "B1 (∥ a)", "relative_intensity": 0, "raman_active": true, "kinetic_energy": "Ga 45%, O 32%, Ba 23%"}, {"frequency_cm-1": 183, "symmetry": "A1 (∥ c)", "relative_intensity": 0, "raman_active": true, "kinetic_energy": "Ga 56%, O 39%"}, {"frequency_cm-1": 186, "symmetry": "A1 (∥ c)", "relative_intensity": 10, "raman_active": true, "kinetic_energy": "Ga 48%, Ba 29%, O 23%"}, {"frequency_cm-1": 188, "symmetry": "A2", "relative_intensity": null, "raman_active": true, "kinetic_energy": "Ga 42%, O 37%, Ba 21%"}, {"frequency_cm-1": 191, "symmetry": "B1 (∥ a)", "relative_intensity": 0, "raman_active": true, "kinetic_energy": "Ga 47%, O 47%"}, {"frequency_cm-1": 193, "symmetry": "A2", "relative_intensity": null, "raman_active": true, "kinetic_energy": "Ga 51%, O 43%"}, {"frequency_cm-1": 193, "symmetry": "B2 (∥ b)", "relative_intensity": 0, "raman_active": true, "kinetic_energy": "Ga 53%, O 25%, Ba 22%"}, {"frequency_cm-1": 194, "symmetry": "A1 (∥ c)", "relative_intensity": 2, "raman_active": true, "kinetic_energy": "Ga 59%, O 28%"}, {"frequency_cm-1": 197, "symmetry": "B2 (∥ b)", "relative_intensity": 2, "raman_active": true, "kinetic_energy": "Ga 50%, Ba 30%, O 21%"}, {"frequency_cm-1": 211, "symmetry": "A2", "relative_intensity": null, "raman_active": true, "kinetic_energy": "O 59%, Ga 34%"}, {"frequency_cm-1": 212, "symmetry": "B2 (∥ b)", "relative_intensity": 14, "raman_active": true, "kinetic_energy": "O 56%, Ga 35%"}, {"frequency_cm-1": 212, "symmetry": "A1 (∥ c)", "relative_intensity": 1, "raman_active": true, "kinetic_energy": "O 71%, Ga 16%"}, {"frequency_cm-1": 216, "symmetry": "B2 (∥ b)", "relative_intensity": 3, "raman_active": true, "kinetic_energy": "Ga 46%, O 44%"}, {"frequency_cm-1": 216, "symmetry": "A1 (∥ c)", "relative_intensity": 0, "raman_active": true, "kinetic_energy": "O 50%, Ga 43%"}, {"frequency_cm-1": 222, "symmetry": "B1 (∥ a)", "relative_intensity": 0, "raman_active": true, "kinetic_energy": "O 61%, Ga 34%"}, {"frequency_cm-1": 225, "symmetry": "B1 (∥ a)", "relative_intensity": 10, "raman_active": true, "kinetic_energy": "O 68%, Ga 30%"}, {"frequency_cm-1": 227, "symmetry": "B2 (∥ b)", "relative_intensity": 4, "raman_active": true, "kinetic_energy": "O 56%, Ga 36%"}, {"frequency_cm-1": 229, "symmetry": "A2", "relative_intensity": null, "raman_active": true, "kinetic_energy": "O 63%, Ga 31%"}, {"frequency_cm-1": 230, "symmetry": "A1 (∥ c)", "relative_intensity": 0, "raman_active": true, "kinetic_energy": "Ga 46%, O 40%"}, {"frequency_cm-1": 246, "symmetry": "B1 (∥ a)", "relative_intensity": 19, "raman_active": true, "kinetic_energy": "O 71%, Ga 25%"}, {"frequency_cm-1": 247, "symmetry": "A2", "relative_intensity": null, "raman_active": true, "kinetic_energy": "O 72%, Ga 25%"}, {"frequency_cm-1": 247, "symmetry": "A1 (∥ c)", "relative_intensity": 3, "raman_active": true, "kinetic_energy": "O 60%, Ga 34%"}, {"frequency_cm-1": 248, "symmetry": "B2 (∥ b)", "relative_intensity": 12, "raman_active": true, "kinetic_energy": "O 67%, Ga 31%"}, {"frequency_cm-1": 251, "symmetry": "A2", "relative_intensity": null, "raman_active": true, "kinetic_energy": "O 85%"}, {"frequency_cm-1": 253, "symmetry": "B2 (∥ b)", "relative_intensity": 11, "raman_active": true, "kinetic_energy": "O 83%, Ga 16%"}, {"frequency_cm-1": 259, "symmetry": "B1 (∥ a)", "relative_intensity": 23, "raman_active": true, "kinetic_energy": "O 81%, Ga 15%"}, {"frequency_cm-1": 260, "symmetry": "A1 (∥ c)", "relative_intensity": 0, "raman_active": true, "kinetic_energy": "O 84%"}, {"frequency_cm-1": 269, "symmetry": "A2", "relative_intensity": null, "raman_active": true, "kinetic_energy": "O 67%, Ga 31%"}, {"frequency_cm-1": 270, "symmetry": "B1 (∥ a)", "relative_intensity": 2, "raman_active": true, "kinetic_energy": "O 72%, Ga 26%"}, {"frequency_cm-1": 275, "symmetry": "A1 (∥ c)", "relative_intensity": 0, "raman_active": true, "kinetic_energy": "O 75%, Ga 21%"}, {"frequency_cm-1": 281, "symmetry": "B2 (∥ b)", "relative_intensity": 57, "raman_active": true, "kinetic_energy": "O 80%, Ga 17%"}, {"frequency_cm-1": 282, "symmetry": "A2", "relative_intensity": null, "raman_active": true, "kinetic_energy": "O 76%, Ga 21%"}, {"frequency_cm-1": 282, "symmetry": "B1 (∥ a)", "relative_intensity": 0, "raman_active": true, "kinetic_energy": "O 74%, Ga 25%"}, {"frequency_cm-1": 284, "symmetry": "A1 (∥ c)", "relative_intensity": 0, "raman_active": true, "kinetic_energy": "O 85%"}, {"frequency_cm-1": 285, "symmetry": "B2 (∥ b)", "relative_intensity": 26, "raman_active": true, "kinetic_energy": "O 88%"}, {"frequency_cm-1": 293, "symmetry": "B1 (∥ a)", "relative_intensity": 2, "raman_active": true, "kinetic_energy": "O 86%"}, {"frequency_cm-1": 296, "symmetry": "B1 (∥ a)", "relative_intensity": 70, "raman_active": true, "kinetic_energy": "O 76%, Ga 21%"}, {"frequency_cm-1": 296, "symmetry": "A2", "relative_intensity": null, "raman_active": true, "kinetic_energy": "O 87%"}, {"frequency_cm-1": 300, "symmetry": "B2 (∥ b)", "relative_intensity": 3, "raman_active": true, "kinetic_energy": "O 75%, Ga 24%"}, {"frequency_cm-1": 301, "symmetry": "A2", "relative_intensity": null, "raman_active": true, "kinetic_energy": "O 84%"}, {"frequency_cm-1": 314, "symmetry": "B1 (∥ a)", "relative_intensity": 19, "raman_active": true, "kinetic_energy": "O 80%, Ga 18%"}, {"frequency_cm-1": 316, "symmetry": "A1 (∥ c)", "relative_intensity": 0, "raman_active": true, "kinetic_energy": "O 79%, Ga 19%"}, {"frequency_cm-1": 327, "symmetry": "A1 (∥ c)", "relative_intensity": 0, "raman_active": true, "kinetic_energy": "O 69%, Ga 30%"}, {"frequency_cm-1": 331, "symmetry": "A2", "relative_intensity": null, "raman_active": true, "kinetic_energy": "O 75%, Ga 25%"}, {"frequency_cm-1": 338, "symmetry": "B2 (∥ b)", "relative_intensity": 2, "raman_active": true, "kinetic_energy": "O 73%, Ga 25%"}, {"frequency_cm-1": 352, "symmetry": "B2 (∥ b)", "relative_intensity": 2, "raman_active": true, "kinetic_energy": "O 57%, Ga 42%"}, {"frequency_cm-1": 354, "symmetry": "A1 (∥ c)", "relative_intensity": 0, "raman_active": true, "kinetic_energy": "O 72%, Ga 28%"}, {"frequency_cm-1": 380, "symmetry": "A2", "relative_intensity": null, "raman_active": true, "kinetic_energy": "O 79%, Ga 20%"}, {"frequency_cm-1": 388, "symmetry": "B2 (∥ b)", "relative_intensity": 4, "raman_active": true, "kinetic_energy": "O 93%"}, {"frequency_cm-1": 394, "symmetry": "B1 (∥ a)", "relative_intensity": 0, "raman_active": true, "kinetic_energy": "O 86%"}, {"frequency_cm-1": 396, "symmetry": "A1 (∥ c)", "relative_intensity": 6, "raman_active": true, "kinetic_energy": "O 84%, Ga 15%"}, {"frequency_cm-1": 403, "symmetry": "A1 (∥ c)", "relative_intensity": 0, "raman_active": true, "kinetic_energy": "O 87%"}, {"frequency_cm-1": 404, "symmetry": "B2 (∥ b)", "relative_intensity": 0, "raman_active": true, "kinetic_energy": "O 84%"}, {"frequency_cm-1": 424, "symmetry": "B2 (∥ b)", "relative_intensity": 5, "raman_active": true, "kinetic_energy": "O 83%, Ga 16%", "motion": "stretches Ga–O"}, {"frequency_cm-1": 425, "symmetry": "A1 (∥ c)", "relative_intensity": 0, "raman_active": true, "kinetic_energy": "O 90%", "motion": "stretches Ga–O"}, {"frequency_cm-1": 431, "symmetry": "A2", "relative_intensity": null, "raman_active": true, "kinetic_energy": "O 89%", "motion": "stretches Ga–O"}, {"frequency_cm-1": 434, "symmetry": "B1 (∥ a)", "relative_intensity": 5, "raman_active": true, "kinetic_energy": "O 83%, Ga 17%", "motion": "stretches Ga–O"}, {"frequency_cm-1": 444, "symmetry": "A1 (∥ c)", "relative_intensity": 0, "raman_active": true, "kinetic_energy": "O 75%, Ga 24%", "motion": "stretches Ga–O"}, {"frequency_cm-1": 451, "symmetry": "B2 (∥ b)", "relative_intensity": 0, "raman_active": true, "kinetic_energy": "O 78%, Ga 22%", "motion": "stretches Ga–O"}, {"frequency_cm-1": 453, "symmetry": "B1 (∥ a)", "relative_intensity": 0, "raman_active": true, "kinetic_energy": "O 78%, Ga 22%", "motion": "stretches Ga–O"}, {"frequency_cm-1": 457, "symmetry": "A2", "relative_intensity": null, "raman_active": true, "kinetic_energy": "O 82%, Ga 18%", "motion": "stretches Ga–O"}, {"frequency_cm-1": 462, "symmetry": "B1 (∥ a)", "relative_intensity": 0, "raman_active": true, "kinetic_energy": "O 82%, Ga 18%", "motion": "stretches Ga–O"}, {"frequency_cm-1": 466, "symmetry": "A1 (∥ c)", "relative_intensity": 37, "raman_active": true, "kinetic_energy": "O 80%, Ga 20%", "motion": "stretches Ga–O"}, {"frequency_cm-1": 466, "symmetry": "A2", "relative_intensity": null, "raman_active": true, "kinetic_energy": "O 74%, Ga 26%", "motion": "stretches Ga–O"}, {"frequency_cm-1": 470, "symmetry": "B2 (∥ b)", "relative_intensity": 5, "raman_active": true, "kinetic_energy": "O 87%", "motion": "stretches Ga–O"}, {"frequency_cm-1": 477, "symmetry": "A1 (∥ c)", "relative_intensity": 74, "raman_active": true, "kinetic_energy": "O 74%, Ga 25%", "motion": "stretches Ga–O"}, {"frequency_cm-1": 479, "symmetry": "A2", "relative_intensity": null, "raman_active": true, "kinetic_energy": "O 90%", "motion": "stretches Ga–O"}, {"frequency_cm-1": 487, "symmetry": "B1 (∥ a)", "relative_intensity": 14, "raman_active": true, "kinetic_energy": "O 87%", "motion": "stretches Ga–O"}, {"frequency_cm-1": 487, "symmetry": "B2 (∥ b)", "relative_intensity": 0, "raman_active": true, "kinetic_energy": "O 85%", "motion": "stretches Ga–O"}, {"frequency_cm-1": 491, "symmetry": "A1 (∥ c)", "relative_intensity": 18, "raman_active": true, "kinetic_energy": "O 85%", "motion": "stretches Ga–O"}, {"frequency_cm-1": 539, "symmetry": "B2 (∥ b)", "relative_intensity": 3, "raman_active": true, "kinetic_energy": "O 87%", "motion": "stretches Ga–O"}, {"frequency_cm-1": 567, "symmetry": "B1 (∥ a)", "relative_intensity": 73, "raman_active": true, "kinetic_energy": "O 87%", "motion": "stretches Ga–O"}, {"frequency_cm-1": 567, "symmetry": "A2", "relative_intensity": null, "raman_active": true, "kinetic_energy": "O 88%", "motion": "stretches Ga–O"}, {"frequency_cm-1": 577, "symmetry": "B2 (∥ b)", "relative_intensity": 4, "raman_active": true, "kinetic_energy": "O 88%", "motion": "stretches Ga–O"}, {"frequency_cm-1": 578, "symmetry": "A1 (∥ c)", "relative_intensity": 0, "raman_active": true, "kinetic_energy": "O 88%", "motion": "stretches Ga–O"}, {"frequency_cm-1": 584, "symmetry": "A1 (∥ c)", "relative_intensity": 0, "raman_active": true, "kinetic_energy": "O 87%", "motion": "stretches Ga–O"}, {"frequency_cm-1": 587, "symmetry": "B2 (∥ b)", "relative_intensity": 100, "raman_active": true, "kinetic_energy": "O 88%", "motion": "stretches Ga–O"}, {"frequency_cm-1": 592, "symmetry": "A2", "relative_intensity": null, "raman_active": true, "kinetic_energy": "O 92%", "motion": "stretches Ga–O"}, {"frequency_cm-1": 595, "symmetry": "B1 (∥ a)", "relative_intensity": 7, "raman_active": true, "kinetic_energy": "O 92%", "motion": "stretches Ga–O"}, {"frequency_cm-1": 611, "symmetry": "B1 (∥ a)", "relative_intensity": 8, "raman_active": true, "kinetic_energy": "O 89%", "motion": "stretches Ga–O"}, {"frequency_cm-1": 616, "symmetry": "A1 (∥ c)", "relative_intensity": 35, "raman_active": true, "kinetic_energy": "O 86%", "motion": "stretches Ga–O"}, {"frequency_cm-1": 617, "symmetry": "A2", "relative_intensity": null, "raman_active": true, "kinetic_energy": "O 89%", "motion": "stretches Ga–O"}, {"frequency_cm-1": 628, "symmetry": "B2 (∥ b)", "relative_intensity": 0, "raman_active": true, "kinetic_energy": "O 83%, Ga 17%", "motion": "stretches Ga–O"}, {"frequency_cm-1": 631, "symmetry": "A1 (∥ c)", "relative_intensity": 7, "raman_active": true, "kinetic_energy": "O 88%", "motion": "stretches Ga–O"}, {"frequency_cm-1": 643, "symmetry": "A2", "relative_intensity": null, "raman_active": true, "kinetic_energy": "O 86%", "motion": "stretches Ga–O"}, {"frequency_cm-1": 644, "symmetry": "B2 (∥ b)", "relative_intensity": 1, "raman_active": true, "kinetic_energy": "O 91%", "motion": "stretches Ga–O"}, {"frequency_cm-1": 647, "symmetry": "B1 (∥ a)", "relative_intensity": 13, "raman_active": true, "kinetic_energy": "O 85%, Ga 15%", "motion": "stretches Ga–O"}, {"frequency_cm-1": 666, "symmetry": "A1 (∥ c)", "relative_intensity": 12, "raman_active": true, "kinetic_energy": "O 91%", "motion": "stretches Ga–O"}, {"frequency_cm-1": 671, "symmetry": "B2 (∥ b)", "relative_intensity": 0, "raman_active": true, "kinetic_energy": "O 88%", "motion": "stretches Ga–O"}, {"frequency_cm-1": 678, "symmetry": "A2", "relative_intensity": null, "raman_active": true, "kinetic_energy": "O 94%", "motion": "stretches Ga–O"}, {"frequency_cm-1": 679, "symmetry": "B1 (∥ a)", "relative_intensity": 3, "raman_active": true, "kinetic_energy": "O 94%", "motion": "stretches Ga–O"}, {"frequency_cm-1": 690, "symmetry": "B2 (∥ b)", "relative_intensity": 0, "raman_active": true, "kinetic_energy": "O 97%", "motion": "stretches Ga–O"}, {"frequency_cm-1": 691, "symmetry": "A1 (∥ c)", "relative_intensity": 11, "raman_active": true, "kinetic_energy": "O 90%", "motion": "stretches Ga–O"}, {"frequency_cm-1": 691, "symmetry": "A1 (∥ c)", "relative_intensity": 13, "raman_active": true, "kinetic_energy": "O 96%", "motion": "stretches Ga–O"}, {"frequency_cm-1": 717, "symmetry": "B2 (∥ b)", "relative_intensity": 1, "raman_active": true, "kinetic_energy": "O 88%", "motion": "stretches Ga–O"}, {"frequency_cm-1": 735, "symmetry": "A1 (∥ c)", "relative_intensity": 2, "raman_active": true, "kinetic_energy": "O 95%", "motion": "stretches Ga–O"}, {"frequency_cm-1": 739, "symmetry": "B2 (∥ b)", "relative_intensity": 2, "raman_active": true, "kinetic_energy": "O 92%", "motion": "stretches Ga–O"}, {"frequency_cm-1": 748, "symmetry": "B1 (∥ a)", "relative_intensity": 9, "raman_active": true, "kinetic_energy": "O 94%", "motion": "stretches Ga–O"}, {"frequency_cm-1": 749, "symmetry": "A2", "relative_intensity": null, "raman_active": true, "kinetic_energy": "O 93%", "motion": "stretches Ga–O"}]}, "structure": {"cell": {"a": 12.083, "b": 11.72, "c": 11.445}, "sites": [["Ba", "4a", 0, 0.0113, 0], ["Ba", "8b", 0.1433, 0.3345, 0.0407], ["Ba", "8b", 0.1539, 0.3652, 0.4706], ["Ga", "4a", 0, 0.1987, 0.2796], ["Ga", "4a", 0, 0.4922, 0.7584], ["Ga", "8b", 0.1364, 0.1545, 0.7362], ["Ga", "8b", 0.2413, 0.0959, 0.2573], ["O", "4a", 0, 0.1615, 0.6653], ["O", "4a", 0, 0.1936, 0.1234], ["O", "4a", 0, 0.355, 0.3132], ["O", "4a", 0, 0.494, 0.5995], ["O", "8b", 0.128, 0.4428, 0.8367], ["O", "8b", 0.127, 0.1434, 0.3569], ["O", "8b", 0.1504, 0.151, 0.8935], ["O", "8b", 0.2056, 0.0261, 0.6616], ["O", "8b", 0.2183, 0.2764, 0.6709]], "relaxed_in": "r²SCAN", "starting_structure": "a calculated one from the Materials Project"}, "ground_state": {"method": "r²SCAN", "program": "dft", "energy_above_hull_meV_per_atom": 42, "magnetic_order": "none"}, "notes_on_the_results": {"notes": ["The Born charges, as means over directions and each element's atoms, are 2.65 for Ba, 2.70 for Ga and −2.10 for O. A line's dipole needn't follow from the mean Born charges, since their principal values run from −2.80 to −1.43 for O.", "The lowest vibration at Γ, at 3 cm⁻¹, is too near zero to tell whether the crystal would distort.", "The stiffness against its softest strain is too small, or too uncertain, to tell whether the structure is mechanically stable."]}, "run_times": {"this_property": ["r²SCAN DFPT Γ-point phonons, permittivity and Born charges with their ground state (50 atoms, 16 k-points, further k-points of its own for the field's response): 4.6 min on 16 vCPUs (AMD EPYC)."]}}